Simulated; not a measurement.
{"series": "Permittivity and gap: rutile TiO₂ with 2 Al for Ti and 1 O vacancy in 8 formula units, in the lowest arrangement found, as a (100) film under biaxial strain", "what_changes": "the strain", "about": "These values are gathered from the members' own records, and the series may have further members that aren't given here. A pair of members is compared in the methods that have both. The methods disagree on it if two put it in opposite orders, each by more than any stated margin, and it's otherwise too close to tell if one is within that margin. Signs are counted likewise. A percentage is null where the mean size is within the margin. Agreement between methods doesn't show that they're right.", "quantities": [{"quantity": "1000 over the static permittivity normal to the film", "methods_and_checks": ["DFT in VASP at 0 K, in small ordered cells, from structures that the learned potential PET-MAD proposed. Each functional has its own relaxations. A ferroelectric cell's permittivity is that of one frozen domain. So a dopant or strain that makes it more polar can lower it here, and yet raise it at room temperature, by bringing the Curie point nearer. No such permittivity has a check against measurements. Of the checks against measurements that bear on such cells, r²SCAN+rVV10 passed 1 and missed 4, as the members' records say. It missed the check of changes with doping and alloying. A doped cell is one arrangement in one shape of cell, either of which can decide the sign of a change. Undoped rutile TiO₂ is much too soft here. Its permittivity in r²SCAN+rVV10 is about 270 along a and 440 along c, against a measured 90 and 167 at room temperature, and 115 and 251 at 4 K (Samara and Peercy). So it probably turns polar too readily with strain or dopants. In PBEsol even the stress-free crystal distorts, by its vibration at (½, ½, ¼), which the real one doesn't."], "members": [{"member": "−2%", "note": "As the cell repeats, its added Al atoms form endless sheets of sites under 4.7 Å apart. By formal charges, its ions' shifts give a polarisation in µC/cm² of 10.9 in r²SCAN+rVV10, 12.2 in PBEsol and 9.9 in the LDA.", "r²SCAN+rVV10": 31.7, "PBEsol": 32.5, "LDA": 29.1}, {"member": "−1%", "note": "As the cell repeats, its added Al atoms form endless sheets of sites under 4.7 Å apart. By formal charges, its ions' shifts give a polarisation in µC/cm² of 11.6 in r²SCAN+rVV10, 12.9 in PBEsol and 10.6 in the LDA.", "r²SCAN+rVV10": 32.9, "PBEsol": 33.5, "LDA": 30.5}, {"member": "0%", "note": "As the cell repeats, its added Al atoms form endless sheets of sites under 4.7 Å apart. By formal charges, its ions' shifts give a polarisation in µC/cm² of 12.4 in r²SCAN+rVV10, 13.7 in PBEsol and 11.5 in the LDA.", "r²SCAN+rVV10": 34.1, "PBEsol": 34.3, "LDA": 32.1}, {"member": "+1%", "note": "As the cell repeats, its added Al atoms form endless sheets of sites under 4.7 Å apart. By formal charges, its ions' shifts give a polarisation in µC/cm² of 13.3 in r²SCAN+rVV10, 14.6 in PBEsol and 12.4 in the LDA.", "r²SCAN+rVV10": 35.0, "PBEsol": 34.9, "LDA": 33.3}, {"member": "+2%", "note": "As the cell repeats, its added Al atoms form endless sheets of sites under 4.7 Å apart. By formal charges, its ions' shifts give a polarisation in µC/cm² of 14.4 in r²SCAN+rVV10, 15.8 in PBEsol and 13.5 in the LDA. Its own record lists a doubt.", "r²SCAN+rVV10": 35.6, "PBEsol": 35.1, "LDA": 34.2}], "agreement": {"margin": 0.5, "all methods": {"on_each_member's_sign": {"agree": 5, "disagree": 0}, "on_each_pair's_order": {"agree": 9, "disagree": 0, "too_close_to_tell": 1}}, "PBEsol against r²SCAN+rVV10": {"on_each_member's_sign": {"agree": 5, "disagree": 0}, "on_each_pair's_order": {"agree": 9, "disagree": 0, "too_close_to_tell": 1}, "mean_difference": 0.2, "mean_absolute_difference_as_percent_of_the_mean_size": 1.3, "mean_absolute_difference_in_changes_between_members_as_percent_of_their_mean_size": 33.3}, "LDA against r²SCAN+rVV10": {"on_each_member's_sign": {"agree": 5, "disagree": 0}, "on_each_pair's_order": {"agree": 10, "disagree": 0}, "mean_difference": -2.02, "mean_absolute_difference_as_percent_of_the_mean_size": 6.0, "mean_absolute_difference_in_changes_between_members_as_percent_of_their_mean_size": 31.3}}}, {"quantity": "1000 over the mean static permittivity", "methods_and_checks": ["DFT in VASP at 0 K, in small ordered cells, from structures that the learned potential PET-MAD proposed. Each functional has its own relaxations. A ferroelectric cell's permittivity is that of one frozen domain. So a dopant or strain that makes it more polar can lower it here, and yet raise it at room temperature, by bringing the Curie point nearer. No such permittivity has a check against measurements. Of the checks against measurements that bear on such cells, r²SCAN+rVV10 passed 1 and missed 4, as the members' records say. It missed the check of changes with doping and alloying. A doped cell is one arrangement in one shape of cell, either of which can decide the sign of a change. Undoped rutile TiO₂ is much too soft here. Its permittivity in r²SCAN+rVV10 is about 270 along a and 440 along c, against a measured 90 and 167 at room temperature, and 115 and 251 at 4 K (Samara and Peercy). So it probably turns polar too readily with strain or dopants. In PBEsol even the stress-free crystal distorts, by its vibration at (½, ½, ¼), which the real one doesn't."], "members": [{"member": "−2%", "note": "As the cell repeats, its added Al atoms form endless sheets of sites under 4.7 Å apart. By formal charges, its ions' shifts give a polarisation in µC/cm² of 10.9 in r²SCAN+rVV10, 12.2 in PBEsol and 9.9 in the LDA.", "r²SCAN+rVV10": 26.4, "PBEsol": 25.2, "LDA": 25.2}, {"member": "−1%", "note": "As the cell repeats, its added Al atoms form endless sheets of sites under 4.7 Å apart. By formal charges, its ions' shifts give a polarisation in µC/cm² of 11.6 in r²SCAN+rVV10, 12.9 in PBEsol and 10.6 in the LDA.", "r²SCAN+rVV10": 25.2, "PBEsol": 23.7, "LDA": 24.3}, {"member": "0%", "note": "As the cell repeats, its added Al atoms form endless sheets of sites under 4.7 Å apart. By formal charges, its ions' shifts give a polarisation in µC/cm² of 12.4 in r²SCAN+rVV10, 13.7 in PBEsol and 11.5 in the LDA.", "r²SCAN+rVV10": 23.8, "PBEsol": 22.1, "LDA": 23.1}, {"member": "+1%", "note": "As the cell repeats, its added Al atoms form endless sheets of sites under 4.7 Å apart. By formal charges, its ions' shifts give a polarisation in µC/cm² of 13.3 in r²SCAN+rVV10, 14.6 in PBEsol and 12.4 in the LDA.", "r²SCAN+rVV10": 22.1, "PBEsol": 20.2, "LDA": 21.6}, {"member": "+2%", "note": "As the cell repeats, its added Al atoms form endless sheets of sites under 4.7 Å apart. By formal charges, its ions' shifts give a polarisation in µC/cm² of 14.4 in r²SCAN+rVV10, 15.8 in PBEsol and 13.5 in the LDA. Its own record lists a doubt.", "r²SCAN+rVV10": 20.5, "PBEsol": 18.9, "LDA": 19.9}], "agreement": {"margin": 0.4, "all methods": {"on_each_member's_sign": {"agree": 5, "disagree": 0}, "on_each_pair's_order": {"agree": 10, "disagree": 0}}, "PBEsol against r²SCAN+rVV10": {"on_each_member's_sign": {"agree": 5, "disagree": 0}, "on_each_pair's_order": {"agree": 10, "disagree": 0}, "mean_difference": -1.58, "mean_absolute_difference_as_percent_of_the_mean_size": 6.7, "mean_absolute_difference_in_changes_between_members_as_percent_of_their_mean_size": 10.7}, "LDA against r²SCAN+rVV10": {"on_each_member's_sign": {"agree": 5, "disagree": 0}, "on_each_pair's_order": {"agree": 10, "disagree": 0}, "mean_difference": -0.78, "mean_absolute_difference_as_percent_of_the_mean_size": 3.3, "mean_absolute_difference_in_changes_between_members_as_percent_of_their_mean_size": 11.4}}}, {"quantity": "the permittivity between fields of ±1 MV/cm normal to the film", "methods_and_checks": ["DFT in VASP at 0 K, in small ordered cells, from structures that the learned potential PET-MAD proposed. Each functional has its own relaxations. Of the checks against measurements that bear on such cells, r²SCAN+rVV10 passed none and missed 1, as the members' records say. A doped cell is one arrangement in one shape of cell, either of which can decide the sign of a change."], "members": [{"member": "−2%", "note": "As the cell repeats, its added Al atoms form endless sheets of sites under 4.7 Å apart.", "r²SCAN+rVV10": 31.8, "PBEsol": 30.8, "LDA": 35.1}, {"member": "−1%", "note": "As the cell repeats, its added Al atoms form endless sheets of sites under 4.7 Å apart.", "r²SCAN+rVV10": 30.6, "PBEsol": 29.9, "LDA": 33.2}, {"member": "0%", "note": "As the cell repeats, its added Al atoms form endless sheets of sites under 4.7 Å apart.", "r²SCAN+rVV10": 29.5, "PBEsol": 29.1, "LDA": 31.4}, {"member": "+1%", "note": "As the cell repeats, its added Al atoms form endless sheets of sites under 4.7 Å apart.", "r²SCAN+rVV10": 28.6, "PBEsol": 28.7, "LDA": 30.1}, {"member": "+2%", "note": "As the cell repeats, its added Al atoms form endless sheets of sites under 4.7 Å apart. Its own record lists a doubt.", "r²SCAN+rVV10": 28.1, "PBEsol": 28.6, "LDA": 29.3}], "agreement": {"margin": 0.9, "all methods": {"on_each_member's_sign": {"agree": 5, "disagree": 0}, "on_each_pair's_order": {"agree": 5, "disagree": 0, "too_close_to_tell": 5}}, "PBEsol against r²SCAN+rVV10": {"on_each_member's_sign": {"agree": 5, "disagree": 0}, "on_each_pair's_order": {"agree": 5, "disagree": 0, "too_close_to_tell": 5}, "mean_difference": -0.3, "mean_absolute_difference_as_percent_of_the_mean_size": 1.8, "mean_absolute_difference_in_changes_between_members_as_percent_of_their_mean_size": 40.4}, "LDA against r²SCAN+rVV10": {"on_each_member's_sign": {"agree": 5, "disagree": 0}, "on_each_pair's_order": {"agree": 8, "disagree": 0, "too_close_to_tell": 2}, "mean_difference": 2.1, "mean_absolute_difference_as_percent_of_the_mean_size": 7.1, "mean_absolute_difference_in_changes_between_members_as_percent_of_their_mean_size": 56.4}}}, {"quantity": "the gap, in eV", "methods_and_checks": ["DFT in VASP at 0 K, in small ordered cells, from structures that the learned potential PET-MAD proposed. Each functional has its own relaxations, but for the hybrids and any G₀W₀, which are on the r²SCAN+rVV10 structures. Of the checks against measurements that bear on such cells, HSE06 passed 1 and missed none, as the members' records say. A doped cell is one arrangement in one shape of cell, either of which can decide the sign of a change."], "members": [{"member": "−2%", "note": "As the cell repeats, its added Al atoms form endless sheets of sites under 4.7 Å apart.", "r²SCAN+rVV10": 2.6, "PBEsol": 2.2, "LDA": 2.18, "HSE06": 3.83, "dielectric-dependent hybrid": 3.82}, {"member": "−1%", "note": "As the cell repeats, its added Al atoms form endless sheets of sites under 4.7 Å apart.", "r²SCAN+rVV10": 2.57, "PBEsol": 2.17, "LDA": 2.14, "HSE06": 3.8, "dielectric-dependent hybrid": 3.78}, {"member": "0%", "note": "As the cell repeats, its added Al atoms form endless sheets of sites under 4.7 Å apart.", "r²SCAN+rVV10": 2.57, "PBEsol": 2.17, "LDA": 2.14, "HSE06": 3.8, "dielectric-dependent hybrid": 3.78}, {"member": "+1%", "note": "As the cell repeats, its added Al atoms form endless sheets of sites under 4.7 Å apart.", "r²SCAN+rVV10": 2.58, "PBEsol": 2.19, "LDA": 2.15, "HSE06": 3.82, "dielectric-dependent hybrid": 3.8}, {"member": "+2%", "note": "As the cell repeats, its added Al atoms form endless sheets of sites under 4.7 Å apart. Its own record lists a doubt.", "r²SCAN+rVV10": 2.59, "PBEsol": 2.22, "LDA": 2.18, "HSE06": 3.85, "dielectric-dependent hybrid": 3.82}], "agreement": {"margin": 0.02, "all methods": {"on_each_member's_sign": {"agree": 5, "disagree": 0}, "on_each_pair's_order": {"agree": 2, "disagree": 0, "too_close_to_tell": 8}}, "PBEsol against r²SCAN+rVV10": {"on_each_member's_sign": {"agree": 5, "disagree": 0}, "on_each_pair's_order": {"agree": 2, "disagree": 0, "too_close_to_tell": 8}, "mean_difference": -0.392, "mean_absolute_difference_as_percent_of_the_mean_size": 15.2, "mean_absolute_difference_in_changes_between_members_as_percent_of_their_mean_size": null}, "LDA against r²SCAN+rVV10": {"on_each_member's_sign": {"agree": 5, "disagree": 0}, "on_each_pair's_order": {"agree": 2, "disagree": 0, "too_close_to_tell": 8}, "mean_difference": -0.424, "mean_absolute_difference_as_percent_of_the_mean_size": 16.4, "mean_absolute_difference_in_changes_between_members_as_percent_of_their_mean_size": null}, "HSE06 against r²SCAN+rVV10": {"on_each_member's_sign": {"agree": 5, "disagree": 0}, "on_each_pair's_order": {"agree": 2, "disagree": 0, "too_close_to_tell": 8}, "mean_difference": 1.24, "mean_absolute_difference_as_percent_of_the_mean_size": 47.9, "mean_absolute_difference_in_changes_between_members_as_percent_of_their_mean_size": null}, "dielectric-dependent hybrid against r²SCAN+rVV10": {"on_each_member's_sign": {"agree": 5, "disagree": 0}, "on_each_pair's_order": {"agree": 2, "disagree": 0, "too_close_to_tell": 8}, "mean_difference": 1.22, "mean_absolute_difference_as_percent_of_the_mean_size": 47.2, "mean_absolute_difference_in_changes_between_members_as_percent_of_their_mean_size": null}}}]}